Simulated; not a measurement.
{"formula": "Mg2MnO4", "space_group": "P4_122", "property": "phonon spectrum", "method": {"name": "harmonic phonons by finite displacements in r²SCAN+U", "program": "The DFT code for the forces and phonopy 4.13 for the interpolation, with our own scripts for the force constants and sums", "known_error": "In our tests of r²SCAN on magnetic insulators, mostly with a U, the highest optical frequency at Γ, without any longitudinal shift, was typically 1% from the measured one and at worst 35% (17 crystals), and the entropy, which lacks the spins' part, up to 22% too low (4)."}, "notes": ["The force constants are from frozen waves at 6 distinct wavevectors, on a superlattice that is at least 11 Å across.", "The LO–TO splitting is from Born charges and ε∞ found by perturbation theory with PBEsol+U, on the crystal as relaxed in PBEsol+U, with a U of 3.9 eV on Mn, so the longitudinal modes and the highest frequency are less sure than the rest.", "The optical frequencies at Γ are without the shift of the longitudinal modes.", "The sums over the modes are given whether or not the crystal survives to each temperature, and leave out anharmonicity, thermal expansion and the spins' part.", "An instability between the calculated wavevectors could be missed, as could a weak one to a uniform strain.", "The Debye temperature is that of a Debye spectrum with the same mean frequency, and can lie far from the usual one, which rests on the sound waves.", "The dispersion's lines are in the reciprocal axes of the conventional cell, and run from Γ up to the wave that doubles the primitive cell. A point with * is interpolated, which is least sure for the lowest branches, and can make a real mode imaginary. At ζ = 0 the longitudinal modes have their shift for that direction.", "The remaining notes are on the crystal's structure and ground state.", "In our tests on oxides, the gap in r²SCAN with a U missed measured ones by 0.5 eV on average, and was about as often too wide as too narrow.", "r²SCAN+U can choose the wrong magnetic order, or give one to a crystal that really has none."], "caution": "The crystal's structure or ground state is in some doubt; see the notes after the results.", "values": {"has_imaginary_modes": false, "highest_frequency_cm-1": 742, "optical_frequencies_at_gamma_cm-1": [162, 165, 179, 185, 212, 212, 223, 255, 256, 263, 263, 264, 264, 266, 273, 274, 274, 290, 296, 296, 299, 299, 300, 335, 337, 357, 359, 359, 363, 383, 395, 398, 402, 402, 410, 413, 413, 416, 421, 426, 426, 443, 447, 447, 461, 470, 470, 470, 471, 473, 475, 475, 487, 487, 491, 512, 513, 516, 545, 545, 547, 567, 572, 574, 574, 595, 598, 603, 609, 609, 633, 633, 642, 642, 644, 657, 657, 658, 693, 693, 707], "highest_longitudinal_frequency_at_gamma_cm-1": 739, "frequencies_at_zone_boundary_cm-1": {"Z": [101, 101, 103, 103, 151, 151, 203, 203, 206, 206, 242, 242, 248, 248, 262, 262, 269, 269, 283, 283, 290, 290, 296, 296, 319, 319, 336, 336, 355, 355, 370, 370, 393, 393, 398, 398, 405, 405, 415, 415, 429, 429, 430, 430, 453, 453, 456, 456, 465, 465, 470, 470, 476, 476, 491, 491, 501, 501, 505, 505, 550, 550, 550, 550, 559, 559, 573, 573, 601, 601, 604, 604, 618, 618, 637, 637, 654, 654, 664, 664, 701, 701, 720, 720], "X": [103, 120, 136, 155, 172, 188, 199, 204, 208, 213, 217, 229, 255, 261, 265, 269, 270, 273, 277, 283, 290, 296, 304, 317, 334, 336, 347, 354, 357, 363, 364, 366, 378, 384, 389, 394, 403, 404, 404, 412, 417, 424, 426, 435, 445, 447, 451, 453, 454, 460, 464, 469, 472, 478, 483, 484, 501, 502, 508, 510, 514, 544, 550, 551, 558, 577, 578, 582, 590, 603, 607, 608, 613, 620, 633, 635, 638, 640, 672, 689, 695, 698, 722, 742], "R": [115, 115, 126, 126, 177, 177, 183, 183, 200, 200, 244, 244, 258, 258, 268, 268, 290, 290, 303, 303, 305, 305, 314, 314, 325, 325, 333, 333, 340, 340, 373, 373, 378, 378, 395, 395, 402, 402, 406, 406, 419, 419, 422, 422, 449, 449, 456, 456, 459, 459, 464, 464, 475, 475, 481, 481, 506, 506, 514, 514, 531, 531, 546, 546, 562, 562, 579, 579, 598, 598, 609, 609, 613, 613, 625, 625, 656, 656, 660, 660, 718, 718, 730, 730], "M": [148, 156, 156, 167, 168, 180, 180, 194, 243, 258, 262, 262, 262, 262, 271, 274, 274, 275, 281, 281, 290, 302, 302, 316, 321, 327, 327, 340, 348, 357, 377, 377, 382, 382, 382, 388, 402, 402, 405, 417, 417, 417, 432, 433, 441, 443, 443, 448, 448, 455, 460, 460, 477, 485, 485, 487, 487, 489, 491, 492, 525, 554, 563, 563, 579, 580, 580, 593, 597, 612, 612, 616, 622, 622, 624, 638, 649, 657, 657, 667, 673, 693, 693, 733], "A": [165, 165, 174, 174, 185, 185, 194, 194, 218, 218, 236, 236, 244, 244, 253, 253, 293, 293, 298, 298, 311, 311, 317, 317, 332, 332, 341, 341, 350, 350, 361, 361, 386, 386, 392, 392, 400, 400, 409, 409, 413, 413, 429, 429, 434, 434, 437, 437, 467, 467, 473, 473, 480, 480, 489, 489, 491, 491, 491, 491, 520, 520, 567, 567, 571, 571, 596, 596, 603, 603, 603, 603, 609, 609, 637, 637, 660, 660, 670, 670, 680, 680, 722, 722]}, "dispersion_cm-1": {"(ζ, 0, 0)": {"ζ = 0": [0, 0, 0, 162, 165, 179, 185, 212, 212, 223, 255, 256, 263, 264, 264, 266, 266, 273, 274, 276, 290, 296, 296, 299, 299, 300, 335, 337, 357, 359, 360, 363, 383, 395, 398, 402, 402, 410, 413, 414, 416, 421, 426, 439, 443, 447, 450, 461, 470, 470, 471, 473, 473, 475, 487, 487, 491, 512, 513, 516, 525, 545, 545, 547, 567, 572, 574, 595, 596, 598, 603, 609, 628, 633, 633, 642, 644, 656, 657, 658, 682, 693, 707, 739], "ζ = 1/4*": [55, 74, 118, 153, 184, 184, 184, 209, 214, 219, 219, 230, 257, 263, 266, 271, 272, 273, 279, 282, 285, 293, 299, 311, 324, 332, 339, 344, 348, 357, 365, 367, 375, 388, 392, 395, 399, 410, 413, 415, 419, 429, 434, 437, 438, 444, 447, 460, 463, 464, 467, 475, 475, 477, 481, 488, 492, 503, 511, 513, 526, 541, 544, 554, 562, 570, 577, 592, 595, 598, 605, 613, 615, 629, 629, 636, 642, 648, 666, 683, 689, 691, 713, 741], "ζ = 1/2": [103, 120, 136, 155, 172, 188, 199, 204, 208, 213, 217, 229, 255, 261, 265, 269, 270, 273, 277, 283, 290, 296, 304, 317, 334, 336, 347, 354, 357, 363, 364, 366, 378, 384, 389, 394, 403, 404, 404, 412, 417, 424, 426, 435, 445, 447, 451, 453, 454, 460, 464, 469, 472, 478, 483, 484, 501, 502, 508, 510, 514, 544, 550, 551, 558, 577, 578, 582, 590, 603, 607, 608, 613, 620, 633, 635, 638, 640, 672, 689, 695, 698, 722, 742]}, "(ζ, ζ, 0)": {"ζ = 0": [0, 0, 0, 162, 165, 179, 185, 212, 212, 223, 255, 256, 263, 264, 264, 266, 266, 273, 274, 276, 290, 296, 296, 299, 299, 300, 335, 337, 357, 359, 360, 363, 383, 395, 398, 402, 402, 410, 413, 414, 416, 421, 426, 439, 443, 447, 450, 461, 470, 470, 471, 473, 473, 475, 487, 487, 491, 512, 513, 516, 525, 545, 545, 547, 567, 572, 574, 595, 596, 598, 603, 609, 628, 633, 633, 642, 644, 656, 657, 658, 682, 693, 707, 739], "ζ = 1/4*": [101, 102, 151, 170, 175, 183, 183, 199, 206, 232, 234, 238, 239, 241, 258, 265, 275, 284, 288, 289, 293, 293, 312, 326, 327, 334, 338, 343, 348, 354, 360, 373, 373, 380, 384, 394, 403, 410, 411, 416, 418, 425, 427, 432, 442, 445, 450, 458, 460, 463, 463, 472, 478, 482, 483, 486, 492, 495, 507, 512, 517, 542, 553, 554, 567, 570, 572, 591, 598, 605, 609, 611, 614, 630, 632, 636, 637, 656, 669, 674, 686, 696, 709, 736], "ζ = 1/2": [148, 156, 156, 167, 168, 180, 180, 194, 243, 258, 262, 262, 262, 262, 271, 274, 274, 275, 281, 281, 290, 302, 302, 316, 321, 327, 327, 340, 348, 357, 377, 377, 382, 382, 382, 388, 402, 402, 405, 417, 417, 417, 432, 433, 441, 443, 443, 448, 448, 455, 460, 460, 477, 485, 485, 487, 487, 489, 491, 492, 525, 554, 563, 563, 579, 580, 580, 593, 597, 612, 612, 616, 622, 622, 624, 638, 649, 657, 657, 667, 673, 693, 693, 733]}, "(0, 0, ζ)": {"ζ = 0": [0, 0, 0, 162, 165, 179, 185, 212, 212, 223, 256, 256, 263, 263, 264, 264, 272, 273, 274, 274, 290, 296, 296, 299, 299, 300, 335, 337, 359, 359, 363, 367, 383, 395, 398, 402, 402, 410, 413, 413, 416, 421, 426, 426, 447, 447, 461, 462, 470, 470, 470, 473, 475, 475, 487, 487, 491, 512, 513, 516, 545, 545, 547, 550, 567, 572, 574, 574, 598, 601, 603, 609, 609, 633, 642, 642, 644, 657, 657, 658, 693, 693, 707, 717], "ζ = 1/4*": [53, 53, 76, 141, 144, 189, 194, 209, 212, 224, 228, 255, 256, 257, 257, 261, 267, 270, 275, 285, 286, 293, 296, 298, 311, 328, 331, 341, 343, 349, 374, 378, 382, 393, 399, 401, 405, 407, 409, 418, 419, 426, 428, 435, 438, 454, 458, 463, 466, 469, 469, 471, 474, 480, 485, 488, 494, 505, 511, 514, 546, 547, 548, 551, 563, 568, 569, 576, 597, 602, 607, 607, 610, 629, 635, 640, 649, 651, 658, 678, 685, 706, 709, 720], "ζ = 1/2": [101, 101, 103, 103, 151, 151, 203, 203, 206, 206, 242, 242, 248, 248, 262, 262, 269, 269, 283, 283, 290, 290, 296, 296, 319, 319, 336, 336, 355, 355, 370, 370, 393, 393, 398, 398, 405, 405, 415, 415, 429, 429, 430, 430, 453, 453, 456, 456, 465, 465, 470, 470, 476, 476, 491, 491, 501, 501, 505, 505, 550, 550, 550, 550, 559, 559, 573, 573, 601, 601, 604, 604, 618, 618, 637, 637, 654, 654, 664, 664, 701, 701, 720, 720]}}, "density_of_states": {"bin_width_cm-1": 40, "percent_of_modes": [0, 0, 1, 3, 5, 5, 8, 7, 7, 8, 9, 11, 8, 4, 6, 8, 4, 3, 2]}, "mean_frequency_cm-1": 424, "mean_frequency_by_element_cm-1": {"Mg": 349, "Mn": 352, "O": 480}, "debye_temperature_of_the_mean_frequency_K": 814, "widest_gap_cm-1": 0, "zero_point_energy_meV_per_atom": 78.9, "vibrational_free_energy_meV_per_atom": {"50 K": 79, "100 K": 78, "200 K": 74, "298 K": 63, "600 K": -3, "1000 K": -145}, "vibrational_entropy_J_per_K_mol_atoms": {"50 K": 0.3, "100 K": 1.8, "200 K": 7.4, "298 K": 13.5, "600 K": 27.8, "1000 K": 39.8}, "isochoric_heat_capacity_J_per_K_mol_atoms": {"50 K": 0.8, "100 K": 4.3, "200 K": 12.6, "298 K": 17.6, "600 K": 22.7, "1000 K": 24.1}, "isochoric_specific_heat_at_298_K_J_per_g_K": 0.735, "mean_on_site_force_constant_N_per_m": {"Mg": 196, "Mn": 489, "O": 238}, "rms_displacement_along_one_axis_at_298_K_Å": {"Mg": 0.069, "Mn": 0.054, "O": 0.068}, "rms_displacement_along_one_axis_at_0_K_Å": {"Mg": 0.048, "Mn": 0.034, "O": 0.051}, "rms_displacement_by_axis_at_298_K_Å": {"Mg": {"c": 0.071, "perpendicular to c": 0.068}, "Mn": {"c": 0.054, "perpendicular to c": 0.054}, "O": {"c": 0.069, "perpendicular to c": 0.067}}}, "structure": {"cell": {"a": 5.904, "c": 8.231}, "sites": [["Mg", "4a", 0, 0.2527, 0], ["Mg", "4c", 0.2496, 0.2496, 0.375], ["Mn", "4b", 0.5, 0.2506, 0], ["O", "8d", 0.0334, 0.2684, 0.7495], ["O", "8d", 0.2657, 0.4827, 0.9817]], "relaxed_in": "r²SCAN+U (U = 1.7 eV on Mn)", "starting_structure": "a guess, made by putting other elements into another crystal's structure, and relaxing or resizing it with learned potentials"}, "ground_state": {"method": "r²SCAN+U", "program": "dft", "energy_above_hull_meV_per_atom": 0, "magnetic_order": "ferromagnetic", "kind_of_order_is_decided_in_this_method": false}, "notes_on_the_results": {"notes": ["The zone's boundary is listed only where a wave doubles the cell. The softest mode there has 37% of its kinetic energy on O, 35% on Mn and 28% on Mg, and moves the atoms mostly perpendicular to c.", "The spectrum has no gap wider than 6 cm⁻¹.", "The forces are those of its calculated ferromagnetic order at 0 K.", "The remaining notes are on the crystal's structure and ground state.", "The magnetic order is undecided, since the lowest states are too close to rank with confidence.", "The gap depends on the order: in r²SCAN+U and on the same k-points, another state, with opposed spins and no net moment, has a gap that is 0.23 eV wider."]}, "run_times": {"this_property": ["r²SCAN+U single point (28 atoms, 64 k-points, spin-polarised): 57 s on 4 vCPUs (AMD EPYC).", "r²SCAN+U single point, 100 runs (spin-polarised): from 23 s (28 atoms, 64 k-points) to 80 s (56 atoms, 32 k-points) on 16 vCPUs (AMD EPYC), summing to 81 min.", "PBEsol+U single point, 2 runs (28 atoms, spin-polarised): 16 s (36 k-points) and 42 s (150 k-points) on 4 vCPUs (AMD EPYC).", "PBEsol+U relaxation (28 atoms, 36 k-points, spin-polarised, 5 steps): 15 s on 16 vCPUs (AMD EPYC).", "PBEsol+U single point with band energies, 3 runs (28 atoms, 150 k-points, spin-polarised): from 21 s (bands at 18 k-points) to 34 s (bands at 64 k-points) on 16 vCPUs (AMD EPYC), summing to 88 s.", "PBEsol+U DFPT permittivity and Born charges with their ground state (28 atoms, 64 k-points, further k-points of its own for the field's response, spin-polarised): 54 s on 16 vCPUs (AMD EPYC).", "phonopy, phonon spectrum and thermal properties from given force constants (28 atoms): 4 s on 4 vCPUs (AMD EPYC).", "phonopy, phonon density of states from given force constants (28 atoms): 3 s on 4 vCPUs (AMD EPYC).", "phonopy, phonon dispersion from given force constants (28 atoms): 3 s on 4 vCPUs (AMD EPYC).", "Together these used 22 vCPU-hours."]}}